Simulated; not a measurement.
{"material": "amorphous Bi₅₈Nb₃₅Ti₇ oxide", "nominal_atomic_percent": {"Bi": 20.1, "Nb": 12.13, "O": 65.34, "Ti": 2.43}, "how_its_cells_were_made": "The learned potential PET-MAD-S 1.6 cooled 6 melts of about 100 atoms (starting temperature 3400 to 4100 K) at 74 to 90 K/ps, with its pressure corrected to DFT's, to 45% of their starting temperature, and then to 300 K in a few ps. VASP, in r²SCAN+rVV10 without spin, then relaxed each glass's atoms and volume at 0 K. Springs kept the hot anions from pairing. So fast a quench leaves more disorder than a real glass has, and the composition may really crystallise or unmix.", "cell": "Number 1 of 6. One cell's values scatter about the glass's.", "atoms_in_the_cell": {"Bi": 20, "Nb": 12, "O": 64, "Ti": 2}, "structure": {"method": "A learned potential's quench, last relaxed in r²SCAN+rVV10 by our DFT code.", "cubic_cell_side_angstrom": 11.471, "positions_angstrom": {"Bi": [[4.07, 5.26, 2.02], [5.39, 8.53, 7.9], [9.4, 7.18, 0.21], [7.01, 3.34, 3.76], [3.55, 7.75, 11.02], [7.47, 9.52, 4.99], [10.22, 3.18, 2.16], [5.32, 4.1, 7.58], [7.41, 11.42, 2.08], [9.4, 8.13, 7.75], [9.22, 3.77, 9.65], [6.07, 2.57, 0.04], [2.95, 6.63, 5.81], [0.28, 10.33, 0.87], [7.19, 0.75, 8.8], [3.86, 0.38, 8.29], [2.04, 10.43, 5.3], [1.07, 4.82, 7.88], [2.09, 3.12, 4.36], [4.42, 9.0, 2.77]], "Nb": [[1.32, 7.22, 2.86], [10.68, 2.47, 6.35], [1.76, 9.37, 8.8], [7.15, 6.5, 2.6], [6.33, 6.06, 10.23], [4.65, 1.06, 4.72], [10.55, 0.33, 3.96], [3.84, 11.02, 0.25], [9.47, 6.96, 4.37], [2.17, 2.59, 0.47], [10.9, 11.39, 8.21], [0.33, 4.95, 11.38]], "O": [[0.13, 9.39, 7.81], [7.37, 8.42, 7.18], [6.24, 4.71, 2.22], [7.98, 2.27, 10.42], [0.36, 10.61, 3.57], [2.97, 7.39, 1.74], [7.36, 7.46, 4.36], [8.92, 3.0, 5.5], [4.29, 2.84, 4.03], [4.71, 9.24, 0.59], [1.0, 2.96, 6.62], [1.85, 2.45, 2.29], [8.17, 2.51, 2.15], [9.91, 4.78, 0.53], [2.54, 0.98, 11.11], [2.53, 7.73, 8.58], [9.2, 10.31, 8.19], [7.52, 11.01, 10.5], [0.37, 8.38, 1.78], [3.51, 10.3, 9.87], [2.51, 5.74, 3.93], [5.62, 7.94, 9.93], [10.8, 0.38, 6.09], [7.8, 3.78, 8.05], [10.41, 0.98, 2.21], [9.53, 8.67, 5.22], [3.89, 3.28, 0.67], [8.83, 8.35, 9.86], [5.24, 0.41, 1.07], [1.15, 9.29, 10.6], [1.24, 0.06, 8.49], [6.59, 9.62, 2.88], [5.67, 10.69, 8.13], [3.35, 4.75, 6.79], [5.22, 1.41, 6.41], [5.9, 4.24, 10.19], [8.21, 5.74, 10.0], [11.37, 5.98, 9.93], [4.78, 6.1, 0.11], [1.01, 6.27, 6.42], [10.14, 1.71, 8.1], [9.15, 6.12, 6.05], [5.74, 6.02, 8.35], [5.38, 1.4, 9.8], [7.28, 6.81, 0.66], [2.08, 8.4, 4.15], [11.2, 6.52, 3.82], [6.24, 0.87, 3.68], [10.54, 11.3, 10.1], [6.6, 4.62, 5.91], [9.62, 9.65, 0.55], [11.19, 2.2, 4.42], [4.14, 10.62, 4.67], [2.68, 10.55, 1.58], [2.61, 1.11, 4.98], [0.11, 2.94, 0.34], [10.35, 4.21, 7.29], [1.89, 4.1, 10.63], [5.31, 6.97, 2.89], [1.06, 5.66, 1.46], [8.78, 11.06, 3.9], [8.35, 5.22, 3.58], [3.04, 10.03, 7.29], [8.95, 7.4, 2.49]], "Ti": [[8.38, 4.47, 6.48], [9.07, 10.15, 10.34]]}}, "density": {"method": "The volume that VASP's r²SCAN+rVV10 gave after the learned potential's quench.", "known_error": "It was 4% from the measured density (root mean square) in 45 oxide glasses and dense films.", "g_per_cm3": 7.06}, "thermal_conductivity": {"method": "Calculated by the harmonic theory of Allen and Feldman, in r²SCAN+rVV10 without spin, by our plane-wave PAW DFT code. That relaxed the cell's atoms again at its volume, to 0.003 eV/Å, and found its force constants by perturbation theory, at 500 eV and Γ. They were interpolated to 4×4×4 wavevectors, with the long-ranged forces of the Born charges. A mode's diffusivity sums its couplings to the others by the heat flux, and we gave that sum's delta function a Gaussian's standard deviation of 0.96 meV, which is four spacings of the lower half of the modes. The modes have Bose–Einstein statistics, and the structure is frozen at every temperature. Anharmonicity, the long free paths of sound waves, any electrons' heat and a film's interfaces are left out.", "known_error": "It usually reads low, and it failed its check on films. For about 55 bulk oxide glasses at room temperature, it gave a median 0.8 of the measured value, and 0.65 to 1.1 for eight in ten. About a quarter of those were measured as diffusivities, which we multiplied by our own heat capacities. For 19 oxide and nitride films the median was 0.8 too, but that range was 0.5 to 1.6, and it predicted the changes between one laboratory's films no better than assuming none. In–Zn and In–Ga–Zn oxides read 0.45 to 0.75, and no oxide of Hf or Zr could be checked. Other temperatures are nearly unchecked, and the cold values can be much lower still, as Si₃N₄'s was at 100 K.", "at_300_k_w_per_m_k": 0.583, "along_x_y_and_z_at_300_k_w_per_m_k": [0.602, 0.553, 0.592], "by_temperature_w_per_m_k": {"100 K": 0.299, "150 K": 0.405, "200 K": 0.485, "250 K": 0.542, "300 K": 0.583, "400 K": 0.633, "500 K": 0.662, "600 K": 0.679}}, "dielectric_response": {"method": "Perturbation theory in r²SCAN+rVV10 by our DFT code, on a shifted 2×2×2 mesh, with the ions' part from the harmonic modes at Γ. One soft mode can dominate that part in a cell.", "known_error": "These weren't themselves checked against measurements. In 356 oxide cells both constants were a median 2% above those of a method in VASP, whose static constant erred by about 25% against measured oxides. That one was 1.6 to 1.8 times too high for five of nine films with much La or Zr, and only 0.4 to 0.6 of the four highest measured constants, those of Nb₂O₅, SrTa₂O₆, LaLuO₃ and a bismuth borate.", "electronic_dielectric_constant": 5.12, "static_dielectric_constant": 34.5, "mean_born_charges_e": {"Bi": 4.4, "Nb": 5.75, "O": -2.59, "Ti": 4.31}}, "run_times": ["r²SCAN+rVV10 relaxation, perturbation theory with a field and Allen–Feldman sums in our DFT code (98 atoms): 867 s on 16 vCPUs (AMD EPYC)."]}